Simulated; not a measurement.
{"formula": "Rh5Pt3", "space_group": "P4/mmm", "property": "relaxed structure and formation energy", "method": {"name": "r²SCAN", "program": "dft", "known_error": "On alloys and other crystals with few anions or none in our tests, it missed measured formation enthalpies by 0.05 eV per atom and volumes by 1.5% on average. Its competing phases and elements may have used any of our builds. Put on one zero, their energies agreed within 0.13 meV per atom in nine of ten, but about one magnetic run in fifty ended in another state."}, "notes": ["A learned potential took the relaxation's first steps, and DFT finished it. No distortion of lower symmetry was looked for, except any that an order of spins or orbitals brings, so the crystal may be unstable against one.", "The values with spin–orbit coupling rest on a further run, with no atom moved and the spins started along c. All the others leave it out.", "The hull is built from a list of measured and predicted phases of these elements, in the same method. Most of those were relaxed by a learned potential and then loosely by DFT, which in a few left the potential's cell as it was.", "In our tests the cohesive energies of 22 transition metals missed by 0.4 eV per atom on average, and a compound carries its elements' errors in proportion.", "The states at the Fermi level are averaged over about 0.1 eV.", "A label such as Rh1 counts that element's sites, in the structure's order.", "The formation energy is relative to fcc Rh and fcc Pt.", "Our list of phases has no other structure of this formula, so none was compared.", "The magnetic orders were compared without spin–orbit coupling, which is strong on Rh, and can change which is lowest.", "r²SCAN can give a metal moments that are too large, or that the real one lacks, and can choose the wrong order."], "caution": "Some of these results are doubtful; see the notes after them.", "values": {"formation_energy_eV_per_atom": -0.022, "energy_above_hull_meV_per_atom": 4, "cohesive_energy_eV_per_atom": 5.55, "band_gap_eV": 0.0, "states_at_fermi_level_per_eV_per_atom": 1.43, "unenhanced_sommerfeld_coefficient_mJ_per_K2_per_mol_of_atoms": 3.38, "density_g_per_cm3": 15.94, "volume_Å3_per_atom": 14.32, "magnetic_order": "ferromagnetic", "kind_of_order_is_decided_in_this_method": false, "net_moment_μB_per_formula_unit": 0.22, "formation_energy_with_spin_orbit_eV_per_atom": -0.026, "band_gap_with_spin_orbit_eV": 0.0, "dimensions_of_bonding": 3, "is_polar": false, "nearest_neighbours_Å": {"Rh–Rh": 2.65, "Pt–Pt": 2.72}, "neighbours": {"Rh1": "4 Rh at 2.72 Å and 8 Pt at 2.75 Å [cuboctahedron]", "Rh2": "8 Rh (4 at 2.65 and 4 at 2.72 Å) and 4 Pt at 2.76 Å [cuboctahedron]", "Rh3": "8 Rh (4 at 2.65 and 4 at 2.72 Å) and 4 Pt at 2.76 Å [cuboctahedron]", "Pt1": "4 Pt at 2.72 Å and 8 Rh at 2.76 Å [cuboctahedron]", "Pt2": "4 Pt at 2.72 Å and 8 Rh (4 at 2.75 and 4 at 2.76 Å) [cuboctahedron]"}, "lowest_mixture_of_other_formulas": [{"formula": "RhPt", "space_group": "I4_1/amd", "share_of_atoms": 0.5, "formation_energy_eV_per_atom": -0.029, "structure_is_from": "Alexandria"}, {"formula": "Rh3Pt", "space_group": "I4/mmm", "share_of_atoms": 0.5, "formation_energy_eV_per_atom": -0.023, "structure_is_from": "the Materials Project"}], "energy_above_that_mixture_meV_per_atom": 4}, "structure": {"cell": {"a": 2.721, "c": 15.476}, "sites": [["Rh", "1a", 0, 0, 0], ["Rh", "2g", 0, 0, 0.2541], ["Rh", "2h", 0.5, 0.5, 0.372], ["Pt", "1b", 0, 0, 0.5], ["Pt", "2h", 0.5, 0.5, 0.1266]], "relaxed_in": "r²SCAN", "before_relaxation": {"source": "a calculated one from the Alexandria database", "space_group": "P4/mmm", "cell": {"a": 2.749, "c": 15.585}, "sites": [["Rh", "1a", 0, 0, 0], ["Rh", "2g", 0, 0, 0.253], ["Rh", "2h", 0.5, 0.5, 0.3722], ["Pt", "1b", 0, 0, 0.5], ["Pt", "2h", 0.5, 0.5, 0.1263]]}}, "notes_on_the_results": {"notes": ["The relaxed crystal is itself among the listed phases, one from Alexandria.", "The magnetic order is undecided, since the lowest states are too close to rank with confidence.", "Its states at the Fermi level have no value with spin–orbit coupling, since the ground state and the further runs with it and without it don't all have the same net moment, which may or may not be the coupling's doing.", "Spin–orbit coupling takes its largest spin moment from 0.74 to 0.50 μB."]}, "run_times": {"relaxation_and_ground_state": ["The learned potential PET-MAD, first guess at the structure, which DFT may not use (8 atoms): 17 s on 4 vCPUs (AMD EPYC).", "r²SCAN single point, 20 runs: from 10 s (8 atoms, 324 k-points, light settings) to 39 s (16 atoms, 162 k-points, spin-polarised, light settings) on 4 vCPUs (AMD EPYC), summing to 8.7 min.", "r²SCAN single point (16 atoms, 392 k-points, spin-polarised): 23 s on 16 vCPUs (AMD EPYC).", "r²SCAN relaxation, 3 runs (spin-polarised): from 19 s (8 atoms, 392 k-points, 5 steps) to 41 s (16 atoms, 392 k-points, 4 steps) on 16 vCPUs (AMD EPYC), summing to 88 s.", "r²SCAN single point, 6 runs (16 atoms, spin-polarised, light settings): from 51 s (196 k-points) to 94 s (200 k-points) on 16 vCPUs (AMD EPYC), summing to 7.0 min.", "r²SCAN single point, 2 runs (16 atoms, 196 k-points, spin-polarised, light settings): 4.3 to 5.2 min each on 4 vCPUs (AMD EPYC).", "r²SCAN single point with band energies (8 atoms, 784 k-points, bands at 198 k-points, spin-polarised): 21 s on 16 vCPUs (AMD EPYC).", "r²SCAN single point with density of states (8 atoms, 162 k-points, 1,296-point k-mesh for the density of states, spin-polarised): 15 s on 16 vCPUs (AMD EPYC).", "r²SCAN+SOC single point with density of states (8 atoms, 162 k-points, 1,296-point k-mesh for the density of states): 33 s on 16 vCPUs (AMD EPYC).", "Together these used 3.9 vCPU-hours."]}}